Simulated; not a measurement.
{"formula": "V5W3O20", "space_group": "P1", "property": "electronic permittivity and Born charges", "method": {"name": "HSE06 perturbation theory, with the ions held, on the structure from r²SCAN+U (U = 1 eV on V and 3 eV on W), in its magnetic order", "program": "dft", "known_error": "In our tests of HSE06 on 15 magnetic insulators, beside four in which it gave no value or didn't finish, the electronic permittivity was typically 6% from the measured one, and no crystal's mean error was much over 10%, except in two compounds of Eu, whose values were 20 and 51% too high."}, "notes": ["The indices and the reflectance, at normal incidence, hold well below the gap and above the vibrations, and the polarisability is by Clausius and Mossotti's relation. A single permittivity is a mean over directions, and the single index and the reflectance follow from the mean electronic permittivity. The principal indices are listed lowest first, and the birefringence is their spread.", "Tensors have x along a and y in the plane of a and b, and a Born tensor is that of the atom at its site's listed position, with a row for each direction of the field. An element's sites are numbered in the structure's order.", "The structure's stability wasn't tested in HSE06.", "The values leave out spin–orbit coupling.", "The remaining notes are on the crystal's structure and ground state.", "r²SCAN+U can choose the wrong magnetic order, or give one to a crystal that really has none.", "A U can give moments to a compound with one d electron that really has none, as it does the metal SrVO₃, and VO₂, whose ions really pair."], "caution": "Some of these results are doubtful; see the notes after them.", "structure": {"cell": {"a": 3.942, "b": 7.429, "c": 12.673, "alpha": 73.14, "beta": 89.31, "gamma": 89.91}, "sites": [["V", "1a", 0, 0, 0], ["V", "1a", 0.0118, 0.5112, 0.9829], ["V", "1a", 0.0206, 0.0081, 0.4862], ["V", "1a", 0.8245, 0.3417, 0.8028], ["V", "1a", 0.8318, 0.8564, 0.2914], ["W", "1a", 0.8414, 0.8564, 0.7863], ["W", "1a", 0.8494, 0.3599, 0.2839], ["W", "1a", 0.9937, 0.5047, 0.5007], ["O", "1a", 0.3986, 0.8546, 0.7892], ["O", "1a", 0.4048, 0.3576, 0.2916], ["O", "1a", 0.4067, 0.0088, 0.9874], ["O", "1a", 0.4238, 0.3529, 0.7936], ["O", "1a", 0.4251, 0.857, 0.29], ["O", "1a", 0.4179, 0.507, 0.9887], ["O", "1a", 0.4264, 0.0067, 0.4909], ["O", "1a", 0.438, 0.5054, 0.4963], ["O", "1a", 0.9097, 0.0988, 0.8083], ["O", "1a", 0.9094, 0.2671, 0.9533], ["O", "1a", 0.915, 0.5886, 0.8207], ["O", "1a", 0.9122, 0.4328, 0.1404], ["O", "1a", 0.9168, 0.7842, 0.9524], ["O", "1a", 0.9157, 0.9225, 0.6413], ["O", "1a", 0.9227, 0.7666, 0.4573], ["O", "1a", 0.9228, 0.2787, 0.4628], ["O", "1a", 0.9239, 0.5837, 0.3253], ["O", "1a", 0.9273, 0.4377, 0.6468], ["O", "1a", 0.9268, 0.9329, 0.1365], ["O", "1a", 0.926, 0.0974, 0.3239]], "relaxed_in": "r²SCAN+U (U = 1 eV on V and 3 eV on W)", "starting_structure": "a calculated one from the Alexandria database"}, "values": {"electronic_permittivity": 4.59, "refractive_index": 2.14, "principal_refractive_indices": [2.066, 2.139, 2.217], "birefringence": 0.151, "reflectance_below_the_gap": 0.132, "electronic_polarisability_Å3_per_formula_unit": 46.2, "electronic_permittivity_tensor": [[4.33, -0.04, -0.18], [-0.04, 4.57, -0.03], [-0.18, -0.03, 4.86]], "born_charges_e": [{"site": "V1", "mean": 4.55, "tensor": [[4.7, -0.06, -0.63], [0.12, 4.32, -0.13], [-0.86, -0.12, 4.63]]}, {"site": "V2", "mean": 4.27, "tensor": [[4.53, 0.05, 0.03], [-0.03, 4.16, -0.06], [0.13, 0.17, 4.12]]}, {"site": "V3", "mean": 4.55, "tensor": [[4.54, 0.01, -0.04], [-0.02, 4.64, -0.3], [-0.03, -0.07, 4.45]]}, {"site": "V4", "mean": 6.19, "tensor": [[4.6, -0.09, 0.09], [-0.42, 7.41, -0.11], [0.47, -0.1, 6.55]]}, {"site": "V5", "mean": 4.51, "tensor": [[4.57, -0.02, -0.07], [-0.05, 4.56, -0.45], [-0.18, -0.14, 4.4]]}, {"site": "W1", "mean": 7.21, "tensor": [[7.03, -0.31, -0.27], [0.02, 8.38, 0.01], [-0.29, -0.3, 6.21]]}, {"site": "W2", "mean": 6.56, "tensor": [[7.05, -0.1, -0.29], [-0.1, 6.34, 0.46], [-0.44, -0.05, 6.28]]}, {"site": "W3", "mean": 7.05, "tensor": [[7.12, -0.08, -0.33], [-0.06, 6.62, 0.13], [-0.45, -0.03, 7.42]]}, {"site": "O1", "mean": -2.26, "tensor": [[-4.97, 0.03, 0.13], [-0.02, -1.07, 0], [0.28, 0.03, -0.74]]}, {"site": "O2", "mean": -2.24, "tensor": [[-5.02, 0.02, 0.19], [0.06, -0.87, -0.07], [0.44, -0.01, -0.84]]}, {"site": "O3", "mean": -1.62, "tensor": [[-3.5, -0.03, 0.34], [-0.12, -0.71, 0.04], [0.85, 0.05, -0.66]]}, {"site": "O4", "mean": -1.54, "tensor": [[-3.19, 0.06, -0.1], [0.31, -0.74, 0.01], [-0.43, 0.01, -0.71]]}, {"site": "O5", "mean": -1.79, "tensor": [[-3.47, 0, 0.11], [0.03, -0.91, 0.06], [0.38, 0.01, -0.99]]}, {"site": "O6", "mean": -1.73, "tensor": [[-3.42, 0, 0.05], [0.07, -0.85, 0.01], [-0.05, -0.04, -0.93]]}, {"site": "O7", "mean": -1.78, "tensor": [[-3.43, -0.01, 0.06], [0.03, -0.93, 0.03], [0.15, 0.01, -0.97]]}, {"site": "O8", "mean": -2.27, "tensor": [[-5.03, 0.02, 0.12], [0.04, -0.85, -0.03], [0.32, -0.01, -0.93]]}, {"site": "O9", "mean": -2.89, "tensor": [[-0.95, 0.17, -0.01], [0.13, -6.18, -0.13], [-0.19, -0.04, -1.53]]}, {"site": "O10", "mean": -2.42, "tensor": [[-0.96, -0.02, -0.45], [-0.02, -3.6, 0.2], [-0.67, 0.49, -2.71]]}, {"site": "O11", "mean": -2.95, "tensor": [[-1.06, 0.11, -0.26], [0.05, -5.7, 0.4], [-0.39, 0.36, -2.1]]}, {"site": "O12", "mean": -2.06, "tensor": [[-0.95, -0.01, 0.49], [0.03, -0.57, -0.07], [0.64, 0.02, -4.64]]}, {"site": "O13", "mean": -2.49, "tensor": [[-1.02, 0.06, -0.24], [-0.03, -3.85, -0.36], [-0.42, -0.63, -2.59]]}, {"site": "O14", "mean": -2.01, "tensor": [[-0.98, 0.04, 0.56], [0, -0.9, -0.04], [0.67, -0.04, -4.17]]}, {"site": "O15", "mean": -2.7, "tensor": [[-1.06, 0.17, -0.22], [0.13, -4.7, 0.8], [-0.43, 0.6, -2.34]]}, {"site": "O16", "mean": -2.52, "tensor": [[-1.09, -0.11, -0.1], [-0.11, -4.17, -0.76], [-0.29, -0.42, -2.29]]}, {"site": "O17", "mean": -2.48, "tensor": [[-1.07, -0.12, -0.19], [-0.13, -4.0, -0.59], [-0.34, -0.31, -2.35]]}, {"site": "O18", "mean": -2.75, "tensor": [[-1.03, -0.02, 0.68], [-0.04, -0.82, 0.26], [1.01, 0.08, -6.41]]}, {"site": "O19", "mean": -1.8, "tensor": [[-0.85, 0.02, 0.68], [-0.02, -0.6, 0.07], [0.57, 0.02, -3.96]]}, {"site": "O20", "mean": -2.57, "tensor": [[-1.08, 0.21, -0.32], [0.17, -4.43, 0.6], [-0.47, 0.41, -2.2]]}]}, "ground_state": {"method": "r²SCAN+U", "program": "dft", "energy_above_hull_meV_per_atom": 26, "magnetic_order": "ferromagnetic", "kind_of_order_is_decided_in_this_method": false}, "notes_on_the_results": {"notes": ["Where the gap without exact exchange is narrow or closed, as it is here, HSE06's electronic permittivity can be far off.", "The remaining notes are on the crystal's structure and ground state.", "The magnetic order is undecided, since the lowest states are too close to rank with confidence.", "The gap depends on the order: in r²SCAN+U and on the same k-points, another state, with opposed spins and no net moment, has a gap that is 0.13 eV wider."]}, "run_times": {"this_property": ["HSE06 single point (28 atoms, 30 k-points, spin-polarised): 15 min on 16 vCPUs (AMD EPYC).", "HSE06 DFPT permittivity and Born charges with their ground state (28 atoms, 30 k-points, further k-points of its own for the field's response, spin-polarised): 13 min on 32 vCPUs (AMD EPYC).", "Together these used 11 vCPU-hours."]}}